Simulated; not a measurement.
{"formula": "C2H6ClCuSe", "space_group": "P2_1/c", "property": "phonon spectrum", "method": {"name": "harmonic phonons by finite displacements in r²SCAN+rVV10", "program": "The DFT code for the forces and phonopy 4.13 for the interpolation, with our own scripts for the force constants and sums", "known_error": "In our tests of r²SCAN on insulators without moments, the highest optical frequency at Γ, without any longitudinal shift, was typically 1.3% from the measured one (91 crystals) and the entropy at 298 K 1.2% (62), with nine in ten within about 6 and 4%, but one soft polar mode was 30% too low."}, "notes": ["The force constants are from frozen waves at 8 distinct wavevectors, on a superlattice that is at least 13 Å across.", "The LO–TO splitting is from Born charges and ε∞ found by perturbation theory with r²SCAN.", "The sums over the modes are given whether or not the crystal survives to each temperature, and leave out anharmonicity and thermal expansion.", "An instability between the calculated wavevectors could be missed, as could a weak one to a uniform strain.", "The Debye temperature is that of a Debye spectrum with the same mean frequency, and can lie far from the usual one, which rests on the sound waves.", "The dispersion's lines are in the reciprocal axes of the conventional cell, and run from Γ up to the wave that doubles the primitive cell. A point with * is interpolated, which is least sure for the lowest branches, and can make a real mode imaginary. At ζ = 0 the longitudinal modes have their shift for that direction. Only the lowest and the highest modes are listed, and … stands for the rest.", "Wavevectors q are in the reciprocal axes of the conventional cell.", "The remaining notes are on the crystal's structure and ground state.", "r²SCAN binds monovalent Cu in halides too weakly against divalent Cu and the metal, by 0.3 to 0.5 eV for each Cu atom in our tests against measurement. So it makes the real CuCl, CuBr and CuI unstable, and halides with less Cu too stable.", "r²SCAN+rVV10 puts Cu's and Ag's filled d levels too high, so such a compound's gap is typically 0.6 to 1.1 eV too narrow, and can close."], "values": {"has_imaginary_modes": false, "highest_frequency_cm-1": 3173, "optical_frequencies_at_gamma_cm-1": [35, 40, 47, 50, 58, 59, 72, 74, 75, 76, 78, 80, 86, 89, 95, 95, 107, 110, 113, 132, 133, 134, 137, 141, 143, 144, 144, 148, 154, 157, 165, 165, 166, 170, 172, 177, 180, 204, 204, 206, 206, 218, 222, 223, 224, 231, 233, 242, 244, 249, 258, 259, 267, 269, 271, 294, 294, 581, 581, 583, 584, 595, 595, 599, 599, 887, 890, 893, 894, 914, 918, 920, 920, 928, 930, 934, 934, 994, 995, 996, 997, 1270, 1271, 1271, 1276, 1295, 1299, 1302, 1302, 1430, 1434, 1434, 1436, 1438, 1440, 1440, 1440, 1446, 1446, 1450, 1455, 1464, 1464, 1466, 1467, 3023, 3023, 3026, 3026, 3043, 3043, 3043, 3044, 3140, 3140, 3143, 3143, 3143, 3143, 3145, 3146, 3152, 3152, 3153, 3153, 3172, 3172, 3173, 3173], "frequencies_at_zone_boundary_cm-1": {"q = (0, 0, 1/2)": [22, 22, 29, 29, 44, 44, 50, 50, 67, 67, 74, 74, 77, 77, 85, 85, 90, 90, 100, 100, 111, 111, 133, 133, 135, 135, 141, 141, 147, 147, 154, 154, 156, 156, 166, 166, 175, 175, 179, 179, 205, 205, 206, 206, 220, 220, 227, 227, 231, 231, 243, 243, 255, 255, 262, 262, 271, 271, 294, 294, 581, 581, 583, 583, 595, 595, 599, 599, 888, 888, 893, 893, 916, 916, 920, 920, 929, 929, 934, 934, 995, 995, 996, 996, 1271, 1271, 1274, 1274, 1297, 1297, 1302, 1302, 1432, 1432, 1435, 1435, 1440, 1440, 1440, 1440, 1446, 1446, 1453, 1453, 1465, 1465, 1466, 1466, 3023, 3023, 3026, 3026, 3043, 3043, 3043, 3043, 3140, 3140, 3143, 3143, 3143, 3143, 3145, 3145, 3152, 3152, 3153, 3153, 3172, 3172, 3173, 3173], "q = (1/2, 0, 0)": [24, 24, 39, 40, 44, 53, 55, 66, 66, 67, 73, 73, 78, 80, 84, 87, 93, 94, 94, 104, 111, 112, 120, 125, 131, 133, 134, 134, 140, 149, 153, 156, 161, 161, 163, 172, 172, 173, 179, 180, 205, 205, 205, 206, 217, 223, 225, 227, 231, 232, 243, 246, 250, 258, 260, 266, 268, 273, 294, 295, 581, 582, 583, 583, 595, 596, 598, 598, 889, 889, 890, 892, 912, 915, 919, 919, 923, 923, 942, 952, 994, 996, 996, 999, 1268, 1270, 1273, 1278, 1295, 1296, 1301, 1303, 1431, 1432, 1434, 1436, 1437, 1438, 1442, 1444, 1446, 1447, 1450, 1456, 1464, 1464, 1466, 1468, 3023, 3023, 3026, 3026, 3043, 3043, 3043, 3044, 3140, 3140, 3142, 3143, 3143, 3143, 3145, 3145, 3152, 3152, 3153, 3153, 3172, 3173, 3173, 3173], "q = (1/2, 1/2, 0)": [31, 31, 39, 39, 49, 49, 55, 55, 61, 61, 64, 64, 77, 77, 86, 86, 91, 91, 105, 105, 124, 124, 127, 127, 134, 134, 137, 137, 146, 146, 149, 149, 157, 157, 167, 167, 171, 171, 176, 176, 205, 205, 206, 206, 221, 221, 226, 226, 230, 230, 249, 249, 257, 257, 262, 262, 280, 280, 281, 281, 582, 582, 583, 583, 597, 597, 597, 597, 890, 890, 892, 892, 915, 915, 917, 917, 932, 932, 939, 939, 994, 994, 997, 997, 1270, 1270, 1275, 1275, 1298, 1298, 1299, 1299, 1429, 1429, 1436, 1436, 1439, 1439, 1442, 1442, 1446, 1446, 1451, 1451, 1467, 1467, 1470, 1470, 3024, 3024, 3025, 3025, 3043, 3043, 3044, 3044, 3142, 3142, 3142, 3142, 3144, 3144, 3144, 3144, 3152, 3152, 3153, 3153, 3173, 3173, 3173, 3173], "q = (1/2, 0, 1/2)": [32, 32, 36, 36, 40, 40, 59, 59, 64, 64, 76, 76, 82, 82, 84, 84, 92, 92, 102, 102, 111, 111, 124, 124, 133, 133, 138, 138, 143, 143, 156, 156, 160, 160, 166, 166, 176, 176, 177, 177, 204, 204, 206, 206, 223, 223, 224, 224, 231, 231, 245, 245, 255, 255, 262, 262, 270, 270, 295, 295, 582, 582, 583, 583, 596, 596, 598, 598, 889, 889, 891, 891, 914, 914, 919, 919, 923, 923, 948, 948, 995, 995, 997, 997, 1268, 1268, 1276, 1276, 1296, 1296, 1302, 1302, 1433, 1433, 1434, 1434, 1437, 1437, 1443, 1443, 1446, 1446, 1454, 1454, 1465, 1465, 1466, 1466, 3023, 3023, 3026, 3026, 3043, 3043, 3044, 3044, 3140, 3140, 3143, 3143, 3143, 3143, 3145, 3145, 3152, 3152, 3153, 3153, 3172, 3172, 3173, 3173], "q = (1/2, 1/2, 1/2)": [36, 36, 38, 38, 45, 45, 58, 58, 59, 59, 60, 60, 79, 79, 81, 81, 96, 96, 102, 102, 125, 125, 125, 125, 136, 136, 138, 138, 147, 147, 149, 149, 160, 160, 162, 162, 173, 173, 175, 175, 205, 205, 205, 205, 222, 222, 225, 225, 230, 230, 252, 252, 254, 254, 262, 262, 280, 280, 280, 280, 582, 582, 582, 582, 597, 597, 597, 597, 891, 891, 891, 891, 916, 916, 917, 917, 934, 934, 937, 937, 995, 995, 996, 996, 1271, 1271, 1274, 1274, 1298, 1298, 1299, 1299, 1429, 1429, 1437, 1437, 1437, 1437, 1441, 1441, 1448, 1448, 1450, 1450, 1468, 1468, 1469, 1469, 3024, 3024, 3024, 3024, 3043, 3043, 3044, 3044, 3142, 3142, 3142, 3142, 3144, 3144, 3144, 3144, 3152, 3152, 3153, 3153, 3173, 3173, 3173, 3173], "q = (0, 1/2, 0)": [39, 39, 42, 42, 50, 50, 53, 53, 61, 61, 71, 71, 81, 81, 85, 85, 93, 93, 104, 104, 118, 118, 124, 124, 137, 137, 138, 138, 143, 143, 152, 152, 155, 155, 162, 162, 174, 174, 176, 176, 203, 203, 207, 207, 221, 221, 227, 227, 230, 230, 249, 249, 255, 255, 262, 262, 280, 280, 282, 282, 582, 582, 582, 582, 597, 597, 597, 597, 889, 889, 892, 892, 915, 915, 916, 916, 934, 934, 936, 936, 994, 994, 997, 997, 1270, 1270, 1275, 1275, 1299, 1299, 1301, 1301, 1429, 1429, 1436, 1436, 1439, 1439, 1441, 1441, 1446, 1446, 1450, 1450, 1467, 1467, 1469, 1469, 3024, 3024, 3025, 3025, 3043, 3043, 3043, 3043, 3142, 3142, 3142, 3142, 3144, 3144, 3144, 3144, 3152, 3152, 3153, 3153, 3172, 3172, 3173, 3173], "q = (0, 1/2, 1/2)": [39, 39, 43, 43, 46, 46, 61, 61, 63, 63, 69, 69, 80, 80, 84, 84, 98, 98, 98, 98, 116, 116, 124, 124, 137, 137, 139, 139, 142, 142, 149, 149, 160, 160, 160, 160, 172, 172, 176, 176, 203, 203, 207, 207, 224, 224, 225, 225, 230, 230, 250, 250, 253, 253, 262, 262, 281, 281, 281, 281, 582, 582, 582, 582, 597, 597, 597, 597, 890, 890, 891, 891, 915, 915, 916, 916, 934, 934, 935, 935, 995, 995, 996, 996, 1270, 1270, 1275, 1275, 1299, 1299, 1300, 1300, 1430, 1430, 1434, 1434, 1439, 1439, 1440, 1440, 1447, 1447, 1450, 1450, 1468, 1468, 1468, 1468, 3024, 3024, 3024, 3024, 3043, 3043, 3043, 3043, 3142, 3142, 3142, 3142, 3144, 3144, 3144, 3144, 3152, 3152, 3153, 3153, 3172, 3172, 3173, 3173]}, "dispersion_cm-1": {"(ζ, 0, 0)": {"ζ = 0": [0, 0, 0, 35, 40, 47, 50, 58, 59, 72, 74, 75, 76, 78, 80, 87, 90, "…", 3152, 3153, 3153, 3173, 3173, 3173, 3173], "ζ = 1/4*": [17, 18, 30, 38, 40, 49, 56, 58, 64, 69, 72, 75, 77, 79, 81, "…", 3152, 3153, 3153, 3173, 3173, 3173, 3173], "ζ = 1/2": [24, 24, 39, 40, 44, 53, 55, 66, 66, 67, 73, 73, 78, 80, 84, "…", 3153, 3153, 3173, 3173, 3173, 3173]}, "(0, ζ, 0)": {"ζ = 0": [0, 0, 0, 35, 40, 47, 50, 58, 59, 73, 75, 76, 78, 78, 80, 86, 89, "…", 3152, 3153, 3153, 3173, 3173, 3173, 3173], "ζ = 1/4*": [23, 24, 35, 43, 45, 49, 54, 55, 55, 70, 70, 72, 74, 83, 85, "…", 3152, 3153, 3153, 3173, 3173, 3173, 3173], "ζ = 1/2": [39, 39, 42, 42, 50, 50, 53, 53, 61, 61, 71, 71, 81, 81, 85, 85, 93, 93, 104, 104, 118, 118, 124, 124, 137, 137, 138, 138, 143, 143, "…", 3144, 3144, 3152, 3152, 3153, 3153, 3172, 3172, 3173, 3173]}, "(0, 0, ζ)": {"ζ = 0": [0, 0, 0, 35, 40, 47, 50, 58, 59, 72, 74, 75, 76, 78, 80, 86, 89, "…", 3152, 3153, 3153, 3173, 3173, 3173, 3173], "ζ = 1/4*": [11, 16, 25, 31, 38, 48, 50, 56, 61, 71, 73, 76, 77, 77, 82, "…", 3152, 3153, 3153, 3172, 3172, 3173, 3173], "ζ = 1/2": [22, 22, 29, 29, 45, 45, 50, 50, 67, 67, 74, 74, 77, 77, 85, 85, 90, 90, 100, 100, 111, 111, 133, 133, 135, 135, 141, 141, 147, 147, "…", 3145, 3145, 3152, 3152, 3153, 3153, 3172, 3172, 3173, 3173]}}, "density_of_states": {"bin_width_cm-1": 200, "percent_of_modes": [30, 15, 6, 0, 12, 0, 6, 12, 0, 0, 0, 0, 0, 0, 0, 18]}, "mean_frequency_cm-1": 1037, "mean_frequency_by_element_cm-1": {"Cu": 115, "C": 642, "H": 1615, "Se": 178, "Cl": 147}, "debye_temperature_of_the_mean_frequency_K": 1990, "widest_gap_cm-1": 1553, "branch_groups": [{"branches": 40, "range_cm-1": [0, 182], "kinetic_energy_percent": {"Cu": 26, "C": 24, "Cl": 22, "Se": 19}}, {"branches": 4, "range_cm-1": [203, 207], "kinetic_energy_percent": {"Se": 59, "Cu": 17, "Cl": 13}}, {"branches": 16, "range_cm-1": [217, 295], "kinetic_energy_percent": {"H": 54, "Cl": 17, "C": 16}}, {"branches": 4, "range_cm-1": [581, 584], "kinetic_energy_percent": {"C": 74, "H": 13, "Se": 13}}, {"branches": 4, "range_cm-1": [595, 599], "kinetic_energy_percent": {"C": 71, "Se": 16, "H": 13}}, {"branches": 4, "range_cm-1": [887, 895], "kinetic_energy_percent": {"H": 87, "C": 13}}, {"branches": 8, "range_cm-1": [912, 952], "kinetic_energy_percent": {"H": 85, "C": 14}}, {"branches": 4, "range_cm-1": [994, 999], "kinetic_energy_percent": {"H": 81, "C": 18}}, {"branches": 4, "range_cm-1": [1268, 1278], "kinetic_energy_percent": {"H": 86, "C": 14}}, {"branches": 4, "range_cm-1": [1295, 1303], "kinetic_energy_percent": {"H": 86, "C": 14}}, {"branches": 12, "range_cm-1": [1429, 1456], "kinetic_energy_percent": {"H": 95}}, {"branches": 4, "range_cm-1": [1464, 1470], "kinetic_energy_percent": {"H": 96}}, {"branches": 4, "range_cm-1": [3023, 3026], "kinetic_energy_percent": {"H": 98}}, {"branches": 4, "range_cm-1": [3043, 3044], "kinetic_energy_percent": {"H": 98}}, {"branches": 8, "range_cm-1": [3140, 3145], "kinetic_energy_percent": {"H": 90}}, {"branches": 4, "range_cm-1": [3152, 3153], "kinetic_energy_percent": {"H": 90}}, {"branches": 4, "range_cm-1": [3172, 3173], "kinetic_energy_percent": {"H": 90}}], "zero_point_energy_meV_per_atom": 192.9, "vibrational_free_energy_meV_per_atom": {"50 K": 192, "100 K": 190, "200 K": 180, "298 K": 164, "600 K": 92, "1000 K": -43}, "vibrational_entropy_J_per_K_mol_atoms": {"50 K": 2.5, "100 K": 6.6, "200 K": 13.0, "298 K": 17.6, "600 K": 27.7, "1000 K": 37.0}, "isochoric_heat_capacity_J_per_K_mol_atoms": {"50 K": 4.0, "100 K": 7.6, "200 K": 10.7, "298 K": 12.5, "600 K": 16.6, "1000 K": 19.6}, "isochoric_specific_heat_at_298_K_J_per_g_K": 0.66, "mean_on_site_force_constant_N_per_m": {"Cu": 66, "C": 732, "H": 224, "Se": 289, "Cl": 56}, "rms_displacement_along_one_axis_at_298_K_Å": {"Cu": 0.172, "C": 0.183, "H": 0.261, "Se": 0.146, "Cl": 0.178}, "rms_displacement_along_one_axis_at_0_K_Å": {"Cu": 0.059, "C": 0.082, "H": 0.161, "Se": 0.049, "Cl": 0.068}, "rms_displacement_by_axis_at_298_K_Å": {"Cu": {"a": 0.186, "b": 0.166, "c": 0.164}, "C": {"a": 0.188, "b": 0.187, "c": 0.175}, "H": {"a": 0.263, "b": 0.267, "c": 0.252}, "Se": {"a": 0.16, "b": 0.135, "c": 0.143}, "Cl": {"a": 0.176, "b": 0.185, "c": 0.175}}}, "structure": {"cell": {"a": 7.011, "b": 6.712, "c": 10.865, "beta": 93.98}, "sites": [["Cu", "4e", -0.0041, 0.053, 0.1214], ["C", "4e", 0.2291, 0.1191, 0.3947], ["C", "4e", 0.382, 0.125, 0.7065], ["H", "4e", 0.109, 0.0967, 0.4514], ["H", "4e", 0.2769, 0.5221, 0.859], ["H", "4e", 0.3553, 0.5038, 0.1469], ["H", "4e", 0.3436, 0.1999, 0.4458], ["H", "4e", 0.4457, 0.2467, 0.6572], ["H", "4e", 0.4695, 0.0847, 0.7895], ["Se", "4e", 0.1338, 0.2096, 0.7589], ["Cl", "4e", 0.2381, 0.6314, 0.5299]], "relaxed_in": "r²SCAN+rVV10", "starting_structure": "a calculated one from the Materials Project"}, "ground_state": {"method": "r²SCAN+rVV10", "program": "dft", "energy_above_hull_meV_per_atom": 66, "magnetic_order": "none"}, "notes_on_the_results": {"notes": ["The optical frequencies at Γ are without the shift of the longitudinal modes, which takes none above the highest.", "The zone's boundary is listed only where a wave doubles the cell. The softest mode there has 39% of its kinetic energy on Se, 29% on Cu, 17% on Cl and 12% on C, and moves the atoms mostly along a."]}, "run_times": {"this_property": ["r²SCAN+rVV10 single point, 300 runs: from 9 s (44 atoms, 32 k-points) to 2.3 min (88 atoms, 16 k-points) on 16 vCPUs, summing to 4.4 h.", "r²SCAN DFPT permittivity and Born charges with their ground state (44 atoms, 36 k-points, further k-points of its own for the field's response): 37 s on 16 vCPUs (Intel Xeon).", "phonopy, phonon spectrum and thermal properties from given force constants (44 atoms): 34 s on 4 vCPUs (Intel Xeon).", "phonopy, phonon density of states from given force constants (44 atoms): 5 s on 4 vCPUs (Intel Xeon).", "phonopy, phonon dispersion from given force constants (44 atoms): 3 s on 4 vCPUs (Intel Xeon).", "Together these used 70 vCPU-hours."]}}